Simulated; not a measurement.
{"formula": "YSc3Zr2N6", "space_group": "C2/m", "property": "electric field gradients and quadrupole couplings", "method": {"name": "r²SCAN", "program": "dft", "known_error": "In our tests on 74 crystals, 83 quadrupole couplings of various elements lay typically 10% from the measured ones, and within 25% four times in five, though small ones can be far off."}, "notes": ["The gradients are for atoms at rest. Vzz is the tensor's principal value of largest size. A coupling is the size of eQVzz/h, for the isotope's tabulated quadrupole moment Q (Stone, IAEA, INDC(NDS)-0833, 2021). A site's number counts its element's sites in the structure's order."], "caution": "Some of these results are doubtful; see the notes after them.", "values": {"sites": {"Y": {"Vzz_1e21_V_per_m2": -2.03, "asymmetry": 0.14}, "Sc1": {"Vzz_1e21_V_per_m2": 2.65, "asymmetry": 0.29, "Vzz_axis": "towards a neighbouring N", "isotope": "45Sc", "quadrupole_coupling_size_MHz": 14.1, "highest_NQR_line_MHz": 3.0}, "Sc2": {"Vzz_1e21_V_per_m2": -1.2, "asymmetry": 0.11, "Vzz_axis": "towards a neighbouring N", "isotope": "45Sc", "quadrupole_coupling_size_MHz": 6.37, "highest_NQR_line_MHz": 1.36}, "Zr": {"Vzz_1e21_V_per_m2": -1.25, "asymmetry": 0.02, "isotope": "91Zr", "quadrupole_coupling_size_MHz": 5.31, "highest_NQR_line_MHz": 1.59}, "N1": {"Vzz_1e21_V_per_m2": -0.18, "asymmetry": 0.95, "isotope": "14N", "quadrupole_coupling_size_MHz": 0.09, "highest_NQR_line_MHz": 0.089}, "N2": {"Vzz_1e21_V_per_m2": -0.89, "asymmetry": 0.04, "isotope": "14N", "quadrupole_coupling_size_MHz": 0.438, "highest_NQR_line_MHz": 0.333}, "N3": {"Vzz_1e21_V_per_m2": 0.9, "asymmetry": 0.16, "isotope": "14N", "quadrupole_coupling_size_MHz": 0.443, "highest_NQR_line_MHz": 0.35}}}, "structure": {"cell": {"a": 14.139, "b": 3.245, "c": 6.497, "beta": 102.99}, "sites": [["Y", "2a", 0, 0, 0], ["Sc", "2c", 0, 0, 0.5], ["Sc", "4i", 0.3328, 0, 0.1672], ["Zr", "4i", 0.333, 0, 0.6648], ["N", "4i", 0.1676, 0, 0.5831], ["N", "4i", 0.1714, 0, 0.0893], ["N", "4i", 0.4979, 0, 0.7368]], "relaxed_in": "r²SCAN", "starting_structure": "a calculated one from the Alexandria database"}, "ground_state": {"method": "r²SCAN", "program": "dft", "energy_above_hull_meV_per_atom": 35, "magnetic_order": "none"}, "notes_on_the_results": {"notes": ["At Y, Zr, N1, N2 and N3, a coarser mesh of k-points may change the gradient by up to a quarter, or by 0.04 × 10²¹ V/m² where it is small.", "Where the asymmetry is near 1, Vzz's sign and axis say little."]}, "run_times": {"this_property": ["r²SCAN single point with electric field gradients, 2 runs (12 atoms): 10 s (648 k-points) and 17 s (1,440 k-points) on 16 vCPUs (AMD EPYC)."]}}